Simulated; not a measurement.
{"formula": "Eu2Si5N8", "space_group": "Pmn2_1", "property": "orbital make-up of the electronic states", "method": {"name": "r²SCAN, with Löwdin's projections of the states", "program": "our DFT code", "known_error": "In our tests on 61 crystals, our DFT code and VASP agreed within 0.05 eV on a centre and 1 point on a share nine times in ten, but another choice of orbitals often changes a share by 10 to 60% of itself, and typically moves a centre by 0.1 eV, or by 0.3 for an early metal's d and 0.7 for a metal's p."}, "notes": ["Our DFT code projects the states on free atoms' orbitals, made orthogonal by Löwdin's method, and our own script averages over energy, so counts and shares are approximate.", "A shell's centre is the mean energy of the middle 80% of its filled states, over all its element's atoms, and its marks are the means around their 10% and 90% points. Its count includes its share of the bonds, so a formally empty shell has one too.", "Energies are from the valence-band top, and states are counted down to −12 eV. A shell may have gaps between its marks, so its centre is a mean and needn't be a level. Weight in a distant band can pull a mark far out, and the centre too.", "The shares of the highest filled and the lowest empty state are means over any states that are degenerate with them. Those within 0.3 eV can differ, since a flatter band nearby can outweigh that state.", "The rest of the states lies in shells that aren't named, such as most elements' outer s, or in no orbital, as between the atoms. Most metals' empty p shells aren't projected on, so their neighbours' counts and shares take in part of that weight.", "The d shell of Eu is wide enough to take in part of the neighbours' states, so its weight in the filled states can be too high.", "These states are calculated without spin–orbit coupling, which would split Eu 4f.", "The remaining notes are on the crystal's structure and ground state.", "r²SCAN can make the volume of a compound of divalent Eu 5% too small.", "r²SCAN puts europium's filled 4f states too high, so the real gap may be much wider than r²SCAN's.", "r²SCAN can choose the wrong magnetic order, or give one to a crystal that really has none."], "caution": "Some of these results are doubtful; see the notes after them.", "values": {"filled_shells": {"Eu 5d": {"electrons_per_atom": 0.9, "centre_eV": -4.66, "lower_mark_eV": -7.9, "upper_mark_eV": -2.1}, "Eu 4f": {"electrons_per_atom": 6.9, "centre_eV": -0.21, "lower_mark_eV": -0.4, "upper_mark_eV": -0.1}, "Si 3p": {"electrons_per_atom": 1.1, "centre_eV": -7.62, "lower_mark_eV": -10.3, "upper_mark_eV": -5.1}, "N 2p": {"electrons_per_atom": 4.5, "centre_eV": -5.94, "lower_mark_eV": -10.0, "upper_mark_eV": -3.3}}, "shares_within_0.3_eV_of_the_valence_band_top_percent": {"Eu 4f": 98, "N 2p": 1, "Eu 5d": 1}, "shares_within_0.3_eV_of_the_conduction_band_bottom_percent": {"Eu 5d": 78, "Eu 4f": 6, "N 2p": 5, "Si 3p": 4, "the rest": 8}, "shares_of_the_highest_filled_state_percent": {"Eu 4f": 94, "N 2p": 4, "Eu 5d": 2}, "shares_of_the_lowest_empty_state_percent": {"Eu 5d": 83, "Eu 4f": 7, "N 2p": 5, "Si 3p": 2, "the rest": 3}, "other_spins_edge_below_the_valence_band_top_eV": 2.56, "other_spins_edge_above_the_conduction_band_bottom_eV": 0.73, "top_and_bottom_have_opposite_spins": false}, "structure": {"cell": {"a": 5.696, "b": 6.81, "c": 9.323}, "sites": [["Eu", "2a", 0, 0.1123, 0], ["Eu", "2a", 0, 0.1235, 0.362], ["Si", "2a", 0, 0.5797, 0.905], ["Si", "2a", 0, 0.5978, 0.463], ["Si", "2a", 0, 0.9451, 0.6879], ["Si", "4b", 0.2482, 0.6664, 0.1826], ["N", "2a", 0, 0.4143, 0.5925], ["N", "2a", 0, 0.5749, 0.0938], ["N", "2a", 0, 0.8105, 0.8443], ["N", "2a", 0, 0.8274, 0.5257], ["N", "4b", 0.2486, 0.0867, 0.6943], ["N", "4b", 0.2496, 0.556, 0.3545]], "relaxed_in": "r²SCAN", "starting_structure": "a measured one from the Crystallography Open Database"}, "ground_state": {"method": "r²SCAN", "program": "our DFT code", "energy_above_hull_meV_per_atom": 0, "magnetic_order": "ferromagnetic", "kind_of_order_is_decided_in_this_method": false}, "notes_on_the_results": {"notes": ["What a shell has below the lowest energy that is counted, as in the 2s bands of N, O and F, is left out, so its count can be short. That limit may run through a band here, so the marks and centres of Si 3p may depend on it.", "The remaining notes are on the crystal's structure and ground state.", "The magnetic order is undecided, since the lowest states are too close to rank with confidence."]}, "run_times": {"this_property": ["Our DFT code, r²SCAN single point with density of states (30 atoms, 100 k-points, 480-point k-mesh for the density of states, spin-polarised): 4.3 min on 16 vCPUs (AMD EPYC)."]}}